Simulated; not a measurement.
{"formula": "MgV2O6", "space_group": "C2/m", "property": "relaxed structure and ground state", "method": {"name": "revPBE+D3", "program": "dft", "in_general": "The crystal is relaxed with density functional theory in a plane-wave PAW code, using revPBE+D3, with spin. That is revPBE, a GGA functional, with the D3(BJ) correction for dispersion forces. DFT starts from a learned potential's guess (PET-MAD or PET-OMat) where that lies near the starting structure, and from the starting structure too where the guess goes far. A few collinear magnetic orders are tried wherever a moment survives, and the relaxation keeps the starting symmetry unless such an order lowers it. All this is at 0 K, for perfectly ordered crystals, without zero-point energy, spin–orbit coupling or a Hubbard U."}, "structure": {"cell": {"a": 9.386, "b": 3.433, "c": 6.812, "beta": 112.23}, "sites": [["Mg", "2a", 0, 0, 0], ["V", "4i", 0.1921, 0, 0.6592], ["O", "4i", 0.0388, 0, 0.726], ["O", "4i", 0.3125, 0, 0.4397], ["O", "4i", 0.3471, 0, 0.8876]], "relaxed_in": "revPBE+D3", "starting_structure": "a measured one from the Crystallography Open Database", "before_relaxation": {"space_group": "C2/m", "cell": {"a": 9.279, "b": 3.502, "c": 6.731, "beta": 111.77}, "sites": [["Mg", "2a", 0, 0, 0], ["V", "4i", 0.1949, 0, 0.6564], ["O", "4i", 0.0393, 0, 0.7236], ["O", "4i", 0.307, 0, 0.4348], ["O", "4i", 0.3483, 0, 0.8867]]}}, "values": {"volume_Å3_per_atom": 11.29, "density_g_per_cm3": 3.63, "formation_energy_eV_per_atom": -2.318, "band_gap_eV": 2.64, "least_direct_gap_eV": 2.66, "magnetic_order": "none"}, "measured": ["Measured at an unlisted temperature: a = 9.279 Å, b = 3.502 Å, c = 6.731 Å and β = 111.77° (Ng and Calvo, Canadian Journal of Chemistry 50, 3619, 1972; COD 1522587). The relaxed volume is the same. In the measured cell, the relaxed fractional coordinates put every atom within 0.05 Å of its measured place."], "notes_on_the_results": {"notes": ["Relaxed MgV₂O₆: space group C2/m, 9 atoms in the primitive cell, 11.29 Å³ per atom, 3.63 g/cm³", "Neighbours: Mg has 6 O (2 at 2.03 and 4 at 2.18 Å) [MgO₆ octahedron, angles 76 to 104°]. V has 5 O (4 at 1.67 to 1.84 and 1 at 2.19 Å) [distorted VO₅ square pyramid; 1 more O at 2.70 Å]. O1 has 1 V at 1.67 Å and 1 Mg at 2.03 Å. O2 has 3 V (2 at 1.84 and 1 at 2.19 Å, the nearest two 138° apart). O3 has 1 V at 1.68 Å and 2 Mg at 2.18 Å. The shortest V–V distance is 3.26 Å, Mg–V 3.41 Å and Mg–Mg 3.43 Å.", "DFT ends in this structure both from the starting structure and from a learned potential's guess.", "Formation energy: −2.318 eV per atom, from hcp Mg (space group P6_3/mmc), bcc V (space group Im-3m) and O₂ molecules.", "Magnetism: no moments survive from a start with parallel spins.", "Band gap (revPBE+D3): 2.64 eV, indirect, from a point near k = (0.46, 0.35, 0.33) to a point near k = (0.58, 0.4, −0.59). At their nearest, the two edges' k-points lie 0.16 Å⁻¹ apart. The least direct gap is 2.66 eV, at a point near k = (0.52, 0.4, −0.59). Here k is in the reciprocal axes of the conventional cell."]}, "run_times": {"this_calculation": ["revPBE+D3 single point, 3 runs (9 atoms): from 6 s (80 k-points, spin-polarised) to 6 s (450 k-points) on 4 vCPUs (AMD EPYC), summing to 18 s.", "revPBE+D3 relaxation, 3 runs (9 atoms): from 5 s (108 k-points, 2 steps) to 13 s (80 k-points, 14 steps) on 4 vCPUs (AMD EPYC), summing to 24 s.", "revPBE+D3 single point with band energies, 4 runs (9 atoms, 108 k-points): from 5 s (bands at 84 k-points) to 7 s (bands at 180 k-points) on 4 vCPUs (AMD EPYC), summing to 22 s.", "s-dftd3, D3 dispersion energies at several volumes (9 atoms): 1 s on 4 vCPUs (AMD EPYC).", "Together these used 4.3 vCPU-minutes."]}}